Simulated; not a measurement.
{"series": "Guests making the same hops into vacancies of amorphous NbN, in which only the guest changes", "guest": "Pt", "host": "amorphous NbN", "what": "One Pt atom on a site of Nb, hopping into a vacancy of that site's element beside it. A real glass needn't diffuse by vacancies, which can close up, above all when it's warm.", "method": "Plane-wave PAW DFT in our DFT code, in neutral cells at the host's own lattice, with a Gaussian smearing of 0.1 eV and no vibrational terms. r²SCAN relaxed the atoms to about 0.025 eV/Å, and ran climbing-image elastic bands to 0.06, at the one k-point (¼, ¼, ¼) and without the program's default test that a top has only one unstable direction. Its energies are single points with a search for lower electronic states, on a shifted 2×2×2 mesh, with a smooth cutoff centred on 570 eV, and are extrapolated to no smearing. PBEsol and RPBE have the same structures, scaled to the host's volume in that functional, with no relaxation or search of their own, so a very low barrier can come out negative. They start from r²SCAN's state, or for a foreign guest from V to Ni afresh, with a moment on it.", "search": "The learned potential PET-MAD-S 1.6 tried 24 random vacancies, each with up to three of its nearest like atoms. 23 stayed open at both ends of a hop with a barrier, and each took its easiest such hop. r²SCAN ran 12 of them for the host's own atom, and these are among those that it confirmed. So they aren't a fair sample of all its sites, and probably favour that atom over a guest. A guest starts from that atom's band. The potential also relaxed three bowed paths for it, and r²SCAN ran the lowest that went another way, if that was about as low. Other neighbours' hops, and the vacancy's way back round the guest, weren't tried.", "definitions": "The substitution energy is that of exchanging a host atom for the guest, with both elements as reservoirs. It and the binding count from any lower state to which the host relaxed once its atom was put back (host_settled_by_eV). A vacancy's formation energy is against its own element too. The binding is positive where the guest makes the vacancy cheaper to form. The barrier is the path's top over its start. The activation over the host's own atom is the guest's barrier, less that atom's on the same hop and less the binding. An element's reference is its crystal, relaxed in each functional: face-centred cubic Pt; body-centred cubic Nb. A rate is (kT/h) exp(−barrier/kT), with that prefactor assumed, for a guest that is already at the start. It ignores the hop back, and so is no rate of diffusion. Neighbours lie within 0.45 Å of the sum of the two covalent radii. Charges and volumes are Bader's, and are null where the program warned of unstable basins at or beside the guest, and for Be, whose charges proved erratic. Moments are Hirshfeld's, and in a host that is otherwise no magnet a small one on the cell alone may be an artefact. atoms_near lists those within 3.6 Å of the guest, by their x, y and z from it in Å. band is at the one k-point, and gives each image's distance of the guest from its start in Å, and its energy in eV. Of the other bands, an unfinished one was usually stopped as too high, so its top is no saddle, and one to no well ends under 0.05 eV below its top. band's_warnings are the program's own codes. estimated_change_at_a_relaxed_volume_eV comes from the pressures and the bulk modulus, and isn't included in any value.", "lab_check": "This sort of host hasn't been checked. In metallic glasses, changes between guests in the main method's mean activation over the host's own atom missed those in measured activation energies of diffusion by 105% of their size.", "known_errors": "Sites differ, and one guest's barriers in one host scatter by a median 60% of their mean. A missed path leaves a barrier too high. Twice as many bowed paths from another seed moved 48 barriers by a mean of 0.000 eV (0.0% of their mean size). Going from the one k-point to the mesh moved 1309 barriers of voids and vacancies by a mean of 0.05 eV (5% of their mean size), and a 3×3×3 mesh then moved 16 voids' barriers by a mean of 0.02 eV (1% of their mean size). VASP's r²SCAN, on the same structures, differed from 23 barriers by a mean of 0.005 eV (0.5% of their mean size). The test of a top's order left 13 voids' barriers unchanged, 12 of them in metallic glasses. Three more, in trial cells of nitrides, gave no comparison, as the repeat found a lower start. No larger cell was tried.", "the_host": {"cells": "3 periodic cells with no surface, chosen from four or five for a low energy and no strong Bragg peak, though so small a cell can be partly ordered or demixed. Learned potentials quenched them from the melt (NEP89, under 1 GPa, at about 100 K/ps; PET-MAD-S 1.6 at about 200 K/ps), with springs to keep hot anions from pairing. The learned PET-MAD-S 1.6 annealed each briefly and kept whichever of 500 or more local disturbances, swaps of unlike atoms among them, lowered it, and r²SCAN relaxed it to about zero stress. Such a glass can still settle further, and a deposited film can be more porous, less pure or crystalline.", "atoms_in_a_cell": {"N": 56, "Nb": 56}, "in_r²SCAN_without_spin": {"density_g_cm3": 7.47, "one_cell's_rough_bulk_modulus_GPa": 240, "states_at_the_Fermi_level_per_eV_and_atom": 0.36, "mean_Bader_charges_e": {"N": -1.64, "Nb": 1.64}}}, "over_the_hops": {"on_Nb_sites": {"substitution_energy_eV": {"count": 4, "mean": {"r²SCAN": 2.2, "PBEsol": 2.48, "RPBE": 2.04}, "r²SCAN's_range": [0.99, 4.24], "r²SCAN's_standard_error": 0.73, "methods'_agreement_beyond_0.05_eV": {"on_each_member's_sign": {"agree": 4, "disagree": 0}, "on_each_pair's_order": {"agree": 6, "disagree": 0}}}, "activation_over_the_host's_own_atom_eV": {"count": 3, "mean": {"r²SCAN": -0.98, "PBEsol": -1.2, "RPBE": -1.05}, "r²SCAN's_range": [-2.03, 0.6], "r²SCAN's_standard_error": 0.8, "methods'_agreement_beyond_0.05_eV": {"on_each_member's_sign": {"agree": 3, "disagree": 0}, "on_each_pair's_order": {"agree": 3, "disagree": 0}}}}}, "hops": [{"hop": 1, "cell": 1, "between_sites_of": "Nb", "substitution_energy_eV": {"r²SCAN": 4.24, "PBEsol": 4.36, "RPBE": 4.02}, "activation_over_the_host's_own_atom_eV": {"r²SCAN": -2.03, "PBEsol": -2.21, "RPBE": -2.15}, "barrier_of_the_host's_own_atom_eV": {"r²SCAN": 2.0, "PBEsol": 2.09, "RPBE": 2.08}, "vacancy's_formation_energy_with_no_guest_eV": {"r²SCAN": 2.14, "PBEsol": 2.45, "RPBE": 1.7}, "in_r²SCAN": {"with_no_vacancy": {"distance_from_the_site_Å": 0.3, "neighbours": {"N": {"count": 3, "shortest_Å": 2.1, "mean_Å": 2.22}, "Nb": {"count": 10, "shortest_Å": 2.75, "mean_Å": 3.03}}, "charge_e": -0.22, "volume_Å³": 17.5, "moment_μB": 0.0}, "at_the_start": {"neighbours": {"N": {"count": 3, "shortest_Å": 2.01, "mean_Å": 2.22}, "Nb": {"count": 8, "shortest_Å": 2.74, "mean_Å": 3.06}}, "charge_e": -0.04, "volume_Å³": 19.0, "moment_μB": 0.0, "atoms_near": "N 0.94 0.80 1.58; N -1.01 -0.45 -1.89; N -0.68 2.26 -0.72; N -1.10 -1.17 2.03; N 0.51 -2.53 -0.77; Nb 1.02 -1.11 -2.29; Nb 0.77 1.74 -2.25; Nb 0.81 2.81 0.72; Nb -0.36 -2.83 1.09; Nb -0.73 0.78 2.89; Nb -2.36 1.92 0.61; Nb -2.86 -0.97 0.90; Nb -1.53 -2.57 -1.55; N 2.30 2.38 -0.66; N 2.51 0.27 -2.28; Nb 2.43 -2.52 0.07; Nb -2.21 1.63 -2.18; N -3.42 0.37 -0.72"}, "at_the_top": {"neighbours": {"N": {"count": 3, "shortest_Å": 1.97, "mean_Å": 2.31}, "Nb": {"count": 9, "shortest_Å": 2.72, "mean_Å": 3.14}}, "charge_e": -0.05, "volume_Å³": 19.7, "moment_μB": 0.0, "atoms_near": "N 0.68 0.99 1.56; N 0.19 -2.31 -0.88; N -1.34 -0.27 -2.07; N -1.43 -1.02 1.91; N -0.97 2.31 -0.78; Nb 0.72 -0.94 -2.45; Nb -0.68 -2.71 0.98; Nb 0.49 1.88 -2.33; Nb 0.52 2.93 0.64; Nb -1.00 0.91 2.79; Nb 2.11 -2.31 -0.02; N 2.22 0.43 -2.40; N 2.03 2.53 -0.74; Nb -3.18 -0.86 0.80; Nb -2.66 2.05 0.54; Nb -1.84 -2.38 -1.67"}, "moving_most_across_the_top": "the guest", "at_the_end": {"neighbours": {"N": {"count": 3, "shortest_Å": 2.01, "mean_Å": 2.16}, "Nb": {"count": 7, "shortest_Å": 2.73, "mean_Å": 3.05}}, "charge_e": 0.07, "volume_Å³": 18.5, "moment_μB": 0.0}, "jump_Å": 1.87, "neighbours_left_behind": 7, "other_atoms_that_moved_over_1_Å": [], "band": [[0.0, 0.0], [0.3, 0.1], [1.0, -0.74], [1.1, -0.69], [1.3, -0.33], [1.6, -0.25], [2.1, -0.49], [1.8, -0.49], [1.9, -0.48]], "band's_warnings": ["neb_end_point"], "other_bands'_tops_eV": ["0.10"], "moved_with_spin": false, "rise_in_the_cell's_pressure_from_start_to_top_GPa": -0.1, "estimated_change_at_a_relaxed_volume_eV": {"barrier": 0.0}}}, {"hop": 2, "cell": 1, "between_sites_of": "Nb", "left_the_site": "With no vacancy beside it, the guest slid 2.1 Å off the site.", "no_binding": "The guest's places with and without the vacancy are 2.0 Å apart, so the difference between two sites would count as binding.", "doubts": ["Some of these results are doubtful; see the notes after them."], "substitution_energy_eV": {"r²SCAN": 0.99, "PBEsol": 1.25, "RPBE": 0.77}, "barrier_of_the_host's_own_atom_eV": {"r²SCAN": 0.76, "PBEsol": 0.9, "RPBE": 0.9}, "vacancy's_formation_energy_with_no_guest_eV": {"r²SCAN": 1.62, "PBEsol": 2.1, "RPBE": 1.29}, "in_r²SCAN": {"with_no_vacancy": {"distance_from_the_site_Å": 2.1, "neighbours": {"Nb": {"count": 7, "shortest_Å": 2.55, "mean_Å": 2.8}}, "charge_e": -1.19, "volume_Å³": 22.1, "moment_μB": 0.0}, "at_the_start": {"neighbours": {"N": {"count": 2, "shortest_Å": 2.09, "mean_Å": 2.13}, "Nb": {"count": 8, "shortest_Å": 2.72, "mean_Å": 2.94}}, "charge_e": -0.47, "volume_Å³": 19.6, "moment_μB": 0.0, "atoms_near": "N -1.79 -0.10 1.07; N -0.97 0.14 -1.94; Nb 2.27 -1.47 -0.29; N 1.86 -0.24 -1.98; Nb 1.40 -0.50 2.33; Nb -1.15 1.32 2.29; N 0.99 -2.33 1.39; Nb -2.54 -1.28 -0.68; N 1.20 2.54 -0.88; Nb 0.19 -1.60 -2.50; Nb 1.30 2.41 1.22; Nb 0.46 1.57 -2.56; N 2.88 1.11 0.87; Nb -1.25 -1.63 2.46; N -1.15 2.92 0.84; N 0.80 1.40 3.19"}, "at_the_top": {"neighbours": {"N": {"count": 4, "shortest_Å": 2.1, "mean_Å": 2.23}, "Nb": {"count": 7, "shortest_Å": 2.78, "mean_Å": 2.92}}, "charge_e": 0.23, "volume_Å³": 16.2, "moment_μB": 0.0, "atoms_near": "N 1.03 1.45 -1.12; N 1.08 -1.75 -0.52; N -1.72 -1.30 0.76; N -1.74 1.59 0.56; N -1.77 -0.45 -1.91; Nb 0.05 -1.53 -2.33; Nb 2.50 -0.31 -1.21; N 0.98 1.22 2.35; Nb -0.92 2.40 -1.19; Nb -1.07 1.31 2.41; Nb 1.70 2.40 0.61; Nb -3.00 -0.06 -0.24; N 0.41 -1.86 2.33; Nb -0.34 -2.94 0.74; N 3.19 0.74 0.54"}, "moving_most_across_the_top": "the guest", "at_the_end": {"neighbours": {"N": {"count": 4, "shortest_Å": 2.08, "mean_Å": 2.14}, "Nb": {"count": 7, "shortest_Å": 2.78, "mean_Å": 2.94}}, "charge_e": 0.43, "volume_Å³": 15.5, "moment_μB": 0.0}, "jump_Å": 3.08, "neighbours_left_behind": 7, "other_atoms_that_moved_over_1_Å": [], "band": [[0.0, 0.0], [0.7, 0.34], [1.2, 1.33], [1.7, 1.3], [2.2, 1.96], [2.7, 1.71], [3.0, 2.0], [3.0, 2.08], [3.0, 2.15], [3.1, 2.1]], "other_bands'_tops_eV": ["2.21"], "moved_with_spin": false, "rise_in_the_cell's_pressure_from_start_to_top_GPa": -0.06, "estimated_change_at_a_relaxed_volume_eV": {"barrier": 0.0}}, "notes_on_the_results": {"doubts": ["The end lies under 0.05 eV below the top, on the band or in the single points, so the guest may fall straight back."]}}, {"hop": 3, "cell": 2, "between_sites_of": "Nb", "doubts": ["Some of these results are doubtful; see the notes after them."], "substitution_energy_eV": {"r²SCAN": 2.25, "PBEsol": 2.45, "RPBE": 2.03}, "activation_over_the_host's_own_atom_eV": {"r²SCAN": -1.52, "PBEsol": -1.66, "RPBE": -1.45}, "barrier_of_the_host's_own_atom_eV": {"r²SCAN": 2.43, "PBEsol": 2.58, "RPBE": 2.27}, "vacancy's_formation_energy_with_no_guest_eV": {"r²SCAN": 0.37, "PBEsol": 0.47, "RPBE": -0.11}, "in_r²SCAN": {"with_no_vacancy": {"distance_from_the_site_Å": 0.9, "neighbours": {"N": {"count": 3, "shortest_Å": 2.07, "mean_Å": 2.13}, "Nb": {"count": 6, "shortest_Å": 2.66, "mean_Å": 2.91}}, "charge_e": -0.04, "volume_Å³": 18.2, "moment_μB": 0.0}, "at_the_start": {"neighbours": {"N": {"count": 2, "shortest_Å": 2.03, "mean_Å": 2.06}, "Nb": {"count": 5, "shortest_Å": 2.65, "mean_Å": 2.86}}, "charge_e": -0.02, "volume_Å³": 20.0, "moment_μB": 0.0, "atoms_near": "N 1.65 1.17 -0.10; N -1.79 -1.07 -0.10; N 0.87 -2.38 0.61; Nb 0.88 1.06 -2.27; Nb -1.90 0.11 -1.92; Nb -0.59 -2.60 -0.76; N -1.39 1.08 2.18; Nb -2.73 0.66 0.82; N 1.56 0.08 2.74; N -2.37 1.89 -0.98; Nb 3.20 -0.20 -0.42; N -0.30 -0.60 -3.22; N 2.42 -0.52 -2.39; Nb 2.50 1.69 1.73; N -1.02 -1.95 2.80"}, "at_the_top": {"neighbours": {"N": {"count": 3, "shortest_Å": 1.99, "mean_Å": 2.22}, "Nb": {"count": 5, "shortest_Å": 2.81, "mean_Å": 2.98}}, "charge_e": 0.01, "volume_Å³": 21.4, "moment_μB": 0.0, "atoms_near": "N 1.81 0.50 -0.67; N -1.32 0.33 1.66; N -1.74 -1.73 -0.54; Nb -2.79 -0.04 0.30; Nb 0.97 0.37 -2.69; Nb 2.53 1.00 1.20; N 1.73 -0.63 2.34; N -2.30 1.23 -1.45; Nb -1.78 -0.55 -2.34; N 0.97 -3.01 0.13; Nb 0.26 0.83 3.12; Nb -0.52 -3.21 -1.17; N 0.77 2.52 -2.30; N 1.36 2.46 2.15; Nb 3.34 -0.92 -0.88"}, "moving_most_across_the_top": "the guest", "at_the_end": {"neighbours": {"N": {"count": 2, "shortest_Å": 1.98, "mean_Å": 2.01}, "Nb": {"count": 5, "shortest_Å": 2.79, "mean_Å": 2.96}}, "charge_e": -0.01, "volume_Å³": 21.6, "moment_μB": 0.0}, "jump_Å": 1.14, "neighbours_left_behind": 3, "other_atoms_that_moved_over_1_Å": [], "band": [[0.0, 0.0], [0.1, 0.02], [0.2, 0.12], [0.4, 0.27], [0.5, 0.53], [0.7, 0.77], [0.8, 0.86], [1.0, 0.81], [1.1, 0.79]], "moved_with_spin": false, "rise_in_the_cell's_pressure_from_start_to_top_GPa": -0.3, "estimated_change_at_a_relaxed_volume_eV": {"barrier": 0.01}}, "notes_on_the_results": {"doubts": ["At the end, the guest lies over 1 Å from its place in the hop of the host's own atom."]}}, {"hop": 4, "cell": 3, "between_sites_of": "Nb", "substitution_energy_eV": {"r²SCAN": 1.33, "PBEsol": 1.86, "RPBE": 1.32}, "activation_over_the_host's_own_atom_eV": {"r²SCAN": 0.6, "PBEsol": 0.27, "RPBE": 0.45}, "barrier_of_the_host's_own_atom_eV": {"r²SCAN": 0.47, "PBEsol": 0.57, "RPBE": 0.51}, "vacancy's_formation_energy_with_no_guest_eV": {"r²SCAN": 1.53, "PBEsol": 1.88, "RPBE": 1.11}, "in_r²SCAN": {"with_no_vacancy": {"distance_from_the_site_Å": 0.7, "neighbours": {"N": {"count": 2, "shortest_Å": 2.15, "mean_Å": 2.18}, "Nb": {"count": 7, "shortest_Å": 2.55, "mean_Å": 2.84}}, "charge_e": -0.74, "volume_Å³": 21.2, "moment_μB": 0.0}, "at_the_start": {"neighbours": {"N": {"count": 3, "shortest_Å": 2.07, "mean_Å": 2.12}, "Nb": {"count": 6, "shortest_Å": 2.63, "mean_Å": 2.86}}, "charge_e": -0.13, "volume_Å³": 19.7, "moment_μB": 0.0, "atoms_near": "N 1.03 0.63 -1.68; N -1.19 -0.92 1.51; N 1.58 -0.52 1.40; Nb -0.05 -0.88 -2.48; Nb -2.58 0.54 1.04; N -1.96 2.10 -0.16; Nb 0.50 -2.27 1.71; Nb -2.16 -1.90 -0.28; Nb -0.92 1.93 -1.95; N -0.28 2.26 1.98; Nb 1.14 0.91 2.66; N 1.26 -2.52 -2.02; N -0.94 -3.39 0.53"}, "at_the_top": {"neighbours": {"N": {"count": 2, "shortest_Å": 2.15, "mean_Å": 2.16}, "Nb": {"count": 6, "shortest_Å": 2.57, "mean_Å": 2.94}}, "charge_e": -0.37, "volume_Å³": 21.4, "moment_μB": 0.0, "atoms_near": "N 1.31 -0.82 1.50; N 1.21 0.06 -1.81; Nb -0.39 -1.18 -2.25; N -1.53 -1.33 1.78; Nb -1.21 1.73 -1.79; N -2.22 1.87 0.06; N -0.50 1.99 2.15; Nb 0.89 0.61 2.78; Nb -2.71 0.27 1.23; Nb 0.23 -2.51 1.91; Nb -2.36 -2.16 -0.07; N 0.97 -2.87 -1.79; N 2.01 2.70 1.06; Nb 2.62 -1.56 -1.83; N -1.86 0.16 -3.06"}, "moving_most_across_the_top": "the guest", "at_the_end": {"neighbours": {"N": {"count": 1, "shortest_Å": 2.15, "mean_Å": 2.15}, "Nb": {"count": 6, "shortest_Å": 2.57, "mean_Å": 2.96}}, "charge_e": -0.61, "volume_Å³": 22.0, "moment_μB": 0.0}, "jump_Å": 2.78, "neighbours_left_behind": 7, "other_atoms_that_moved_over_1_Å": [], "band": [[0.0, 0.0], [0.1, 0.03], [0.4, 0.27], [1.0, 0.05], [1.9, -0.7], [2.5, -0.94], [2.5, -0.98], [2.8, -0.76], [2.8, -0.7]], "band's_warnings": ["neb_end_point"], "other_bands'_tops_eV": ["0.32"], "moved_with_spin": false, "rise_in_the_cell's_pressure_from_start_to_top_GPa": 0.39, "estimated_change_at_a_relaxed_volume_eV": {"barrier": -0.01}}}], "run_times": ["r²SCAN relaxations and elastic bands in our DFT code, for a hop into a vacancy, 3 runs (111 atoms): 34 to 56 s each on one H200.", "searches for lower electronic states, and single points in r²SCAN, PBEsol and RPBE, in our DFT code, 7 runs (111 to 112 atoms): 953 to 3,132 s each on 16 vCPUs (AMD EPYC, Intel Xeon).", "a search for paths on the learned potential PET-MAD-S 1.6, 4 runs (111 atoms): 116 to 913 s each on 4 vCPUs (AMD EPYC).", "r²SCAN relaxations and elastic bands in our DFT code, for a hop into a vacancy, 5 runs (111 atoms): 28 to 63 s each on one H100.", "searches for lower electronic states, and single points in r²SCAN, PBEsol and RPBE, in our DFT code, 8 runs (111 to 112 atoms): 31 to 124 s each on one H100.", "r²SCAN relaxations in our DFT code, of a guest on the host's site, 4 runs (112 atoms): 223 to 507 s each on 8 vCPUs (Intel Xeon).", "r²SCAN relaxation of an element's crystal in our DFT code, 2 runs (1 atoms): 10 to 24 s each on 8 vCPUs (AMD EPYC).", "PBEsol relaxation of an element's crystal in our DFT code, 2 runs (1 atoms): 7 to 13 s each on 8 vCPUs (AMD EPYC).", "RPBE relaxation of an element's crystal in our DFT code, 2 runs (1 atoms): 7 to 14 s each on 8 vCPUs (AMD EPYC)."]}